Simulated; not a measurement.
{"formula": "Rb2WBr6", "space_group": "C2/m", "property": "lattice thermal conductivity", "of": {"temperature_K": 600}, "method": {"name": "the phonons' Boltzmann equation with three-phonon, four-phonon and isotope scattering but none by spins, and wave-like tunnelling between branches, on forces from r²SCAN+U+rVV10", "program": "The DFT code, phono3py 4.13 and FourPhonon 1.3, with our own scripts for the force constants", "known_error": "Our test against measurement left out runs that failed such a check."}, "notes": ["The forces are those of the antiferromagnetic state that was calculated, at 0 K. Heat that the spins carry is left out, and so is their scattering of phonons. That scattering would lower the lattice's part, above all where the spins are disordered. In our test at 300 K, MnF₂, MnO and MnTe, and NiO and Fe₂O₃ with a U, came out at 0.7 to 1.4 times their measured conductivities, but Cr₂O₃ at 3.4 times.", "An element's sites are numbered in the order in which the structure lists them.", "Wavevectors q are in the reciprocal axes of the conventional cell.", "The values leave out spin–orbit coupling.", "The remaining notes are on the crystal's structure and ground state.", "The magnetic orders were compared without spin–orbit coupling, which is strong on W, and can change which is lowest.", "r²SCAN+U+rVV10 can choose the wrong magnetic order, or give one to a crystal that really has none.", "With a U, an order of the d orbitals can distort a crystal far more than it really does."], "caution": "Some of these results are doubtful; see the notes after them.", "structure": {"cell": {"a": 12.842, "b": 7.371, "c": 7.375, "beta": 124.73}, "sites": [["Rb", "4i", 0.2499, 0, 0.7493], ["W", "2a", 0, 0, 0], ["Br", "4i", 0.2426, 0, 0.2425], ["Br", "8j", 0.0002, 0.2444, 0.7558]], "relaxed_in": "r²SCAN+U+rVV10 (U = 3 eV on W)", "starting_structure": "a measured one from the Crystallography Open Database"}, "values": {"conductivity_W_per_m_K": null}, "ground_state": {"method": "r²SCAN+U+rVV10", "program": "dft", "energy_above_hull_meV_per_atom": 0, "magnetic_order": "antiferromagnetic"}, "notes_on_the_results": {"notes": ["Those differ slightly, which adds to the error of any difference between the runs, and can by itself fail a check.", "The conductivity isn't settled, since the fitted force constants miss the harmonic forces by 5.3%, where the limit is 5%. That is a failure of the fit, which in a magnet or a metal can come of the electrons changing their state as the atoms move.", "In displacements as large as thermal motion's at 600 K the cubic forces are 33.6% of the harmonic ones, and we trust force constants of the lattice at rest only up to 30%. Its phonons' widths are on average 28.4% of their frequencies, counting none as over 100%, where we trust this perturbation theory only up to 8%. Without four-phonon scattering, whose calculated rates are unsure once they are so high, the mean width would be 15.6%. The solution itself came to 0.23 W/(m K), as a mean over directions. That and the figures below may be far off, and count as no values. In our tests, crystals that were too anharmonic mostly came out at 0.4 to 0.9 times their measured conductivities, but CuI at 4 times. The force constants were fitted to the forces in 78 randomly displaced supercells, with Born charges found by perturbation theory with PBEsol+U, on the crystal as relaxed in that, with a U of 6.2 eV on W.", "By direction, the solution came to 0.24 W/(m K) along a, 0.24 along b and 0.23 along c, and its principal values are 0.22, 0.24 and 0.24. The lowest lies 20° from the normal to a and b.", "The heat capacity is 1.29 MJ/(m³ K). In displacements as large as classical thermal motion's, the cubic forces are 34% of the harmonic ones. The strongest bonds set that figure, which says little of a loosely held atom. Over all the modes, most of which carry little heat, the phonons' widths are on average 28.4% of their frequencies, and would be 15.6% without four-phonon scattering. Four-phonon collisions make 32% of the scattering of those that carry the heat.", "Half of the heat is carried by phonons below 23 cm⁻¹, and nine tenths below 153, in a spectrum that reaches 234 and whose widest gap runs from 115 to 146. Half is carried by free paths of over 1.7 nm, in modes that hold 1.6% of the heat capacity. Half is carried by phonons that are faster than 1.4 km/s, and half by those that live longer than 1.1 ps. These medians follow whichever modes still carry the heat, so more scattering can raise them.", "By frequency, in steps of 20 cm⁻¹ from zero, the shares of the heat are 43, 34, 8, 2, 0, 2, 0, 2 and 3%, with 5% above 180. By branch, counted from the lowest at each wavevector, the first 6 carry 29, 23, 16, 6, 2 and 8%, and the other 21 together 16%.", "These are the 8 modes with the largest shares of the heat on this mesh of 1,210 wavevectors, each with its number of equivalent wavevectors, its frequency, speed and lifetime, and their joint share: branch 1 at q = (0, 1/11, 1/11), ×4, 6 cm⁻¹, 2.2 km/s, 6.3 ps, 2.0%; branch 3 at q = (0, 1/11, 0), ×2, 10 cm⁻¹, 2.5 km/s, 9.5 ps, 2.0%; branch 3 at q = (0, 0, 1/11), ×2, 13 cm⁻¹, 2.6 km/s, 6.1 ps, 1.7%; branch 3 at q = (1/5, 0, 0), ×2, 13 cm⁻¹, 2.1 km/s, 8.2 ps, 1.6%; branch 3 at q = (1/5, 0, −1/11), ×2, 14 cm⁻¹, 2.6 km/s, 4.8 ps, 1.5%; branch 3 at q = (0, 1/11, 1/11), ×4, 15 cm⁻¹, 2.3 km/s, 4.0 ps, 1.5%; branch 1 at q = (1/5, 1/11, −1/11), ×4, 6 cm⁻¹, 1.6 km/s, 7.5 ps, 1.3%; branch 3 at q = (1/5, 1/11, −1/11), ×4, 16 cm⁻¹, 2.4 km/s, 2.8 ps, 1.2%. The modes nearest Γ also stand for the longer waves that the mesh misses, so their shares, and those of the lowest frequencies, depend on the mesh. The four-phonon rates are sampled at random, so the lifetime and share of a mode that is scattered mostly that way can be far off.", "It would be 30% higher without four-phonon scattering, the same with one isotope of each element, and 1% lower by relaxation times, which treat every collision as resisting the flow. Tunnelling between modes gives 54% of it, or 0.13 W/(m K), which is left out of the shares of the heat above. Our own correction for the longest sound waves, which phono3py's mesh samples poorly, gives 4% of the conductivity. In grains of 100 nm, whose walls scatter every phonon, it is 0.23 W/(m K), or 100% as much. That includes 0.13 W/(m K) of tunnelling, which was calculated again with the walls' scattering added to the modes' widths. Of the heat in those grains, tunnelling aside, half is carried below 24 cm⁻¹ and nine tenths below 155, and the lowest three branches carry 66%. With tunnelling, the conductivity within such a grain is 0.23 W/(m K) along a, 0.23 along b and 0.23 along c. Tunnelling isn't calculated again for the mean values without four-phonon scattering and with one isotope of each element, but is held at 0.13 W/(m K).", "By the fitted force constants, the lowest optical mode at Γ is 19 cm⁻¹, with 100% of its kinetic energy on Br (90% on Br2); and the lowest mode of the waves that double the cell, at q = (0, 0, 1/2), is 22 cm⁻¹, moving the atoms mostly along a, with 58% of its kinetic energy on Br (36% on Br2 and 22% on Br1), 27% on W and 15% on Rb. Under 40 cm⁻¹ the fit can be off by tens of cm⁻¹, and can hide a weak instability. A mode can be low because its atoms are heavy, so these shares needn't show which atom is held most loosely.", "At 600 K its phonons are strongly damped. Heat then also shifts their frequencies, which is left out, and can change the value by a third or more.", "A separate calculation of its harmonic spectrum, by frozen waves, found no imaginary mode at its own wavevectors.", "The remaining notes are on the crystal's structure and ground state.", "The crystal's structure is within 0.1 Å of space group Fm-3m.", "The crystal's relaxation began in space group Fm-3m with 9 atoms in the primitive cell, and didn't keep that symmetry.", "The gap in r²SCAN+U+rVV10 may be too narrow, but a U on Mo or W can also open a gap in a crystal that is really a metal."]}, "run_times": {"this_property": ["Drawing of randomly displaced supercells: 2 s on 4 vCPUs (AMD EPYC).", "r²SCAN+U+rVV10 single point, 74 runs (spin-polarised): from 98 s (72 atoms, 4 k-points) to 11 min (90 atoms, 4 k-points) on 16 vCPUs (AMD EPYC), summing to 5.6 h.", "r²SCAN+U+rVV10 single point, with its SCF unconverged, 7 runs (spin-polarised): from 26 min (72 atoms, 6 k-points) to 76 min (90 atoms, 12 k-points) on 16 vCPUs (AMD EPYC), summing to 5.0 h.", "r²SCAN+U+rVV10 single point, 7 runs (spin-polarised): from 22 min (90 atoms, 3 k-points) to 2.4 h (90 atoms, 12 k-points) on 32 vCPUs, summing to 9.5 h.", "r²SCAN+U+rVV10 single point (54 atoms, 6 k-points, spin-polarised): 33 min on 16 vCPUs (AMD EPYC).", "PBEsol+U single point, 4 runs (18 atoms, spin-polarised): from 10 s (8 k-points, light settings) to 25 s (18 k-points) on 4 vCPUs (AMD EPYC), summing to 63 s.", "PBEsol+U search for the lowest filling of the orbitals, 2 runs (18 atoms, 4 k-points, spin-polarised, light settings): 19 to 66 s each on 4 vCPUs (AMD EPYC).", "PBEsol+U relaxation, 2 runs (18 atoms, spin-polarised): 17 s (72 k-points, 2 steps) and 20 s (18 k-points, 9 steps) on 16 vCPUs (AMD EPYC).", "PBEsol+U single point with band energies, 2 runs (18 atoms, 72 k-points, spin-polarised): 13 s (bands at 20 k-points) and 27 s (bands at 53 k-points) on 16 vCPUs (AMD EPYC).", "PBEsol+U DFPT permittivity and Born charges with their ground state (18 atoms, 36 k-points, further k-points of its own for the field's response, spin-polarised): 2.2 min on 16 vCPUs (AMD EPYC).", "phono3py and FourPhonon, phonon Boltzmann transport with three-phonon scattering and randomly sampled four-phonon processes, after a fit of force constants to given forces (9 atoms, 1,210 three-phonon q-points): 6.4 min on 16 vCPUs (AMD EPYC).", "Together these used 484 vCPU-hours."]}}